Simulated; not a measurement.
{"formula": "V6AlGe", "space_group": "Pm-3", "property": "magnetocrystalline anisotropy and orbital moments", "method": {"name": "r²SCAN with spin–orbit coupling, by second variation with a local stand-in for r²SCAN's exchange–correlation kernel in the spins' response", "program": "dft", "known_error": "We haven't tested its orbital moments against measurements."}, "notes": ["Orbital moments are means over a site's atoms, within atomic spheres, in second variation, and positive where parallel to the atom's spin.", "The finest k-mesh has 432 points, with 70 empty bands and a smearing of 0.1 eV."], "caution": "The crystal's structure or ground state is in some doubt; see the notes after the results.", "structure": {"cell": {"a": 4.759}, "sites": [["V", "6f", 0.2499, 0, 0.5], ["Al", "1a", 0, 0, 0], ["Ge", "1b", 0.5, 0.5, 0.5]], "relaxed_in": "r²SCAN", "starting_structure": "a calculated one from the Materials Project"}, "values": {"anisotropy_constant_MJ_per_m3": null, "spin_magnetisation_T": 0.26, "orbital_moments_μB": {"spins along a": {"V": -0.006}}}, "ground_state": {"method": "r²SCAN", "program": "dft", "energy_above_hull_meV_per_atom": 53, "magnetic_order": "ferromagnetic", "kind_of_order_is_decided_in_this_method": false}, "notes_on_the_results": {"notes": ["Spin–orbit coupling is added to the collinear state by second variation. In r²SCAN the spin moments within atomic spheres are V 0.29 μB.", "The crystal and its order are cubic, so to second order in the coupling no direction is favoured. The fourth-order constant that is left isn't calculated. In a metal it is usually some hundredths of a MJ/m³, but can be much more where an atom has a large orbital moment.", "The remaining notes are on the crystal's structure and ground state.", "The magnetic order is undecided, since the lowest states are too close to rank with confidence. DFT often gives a metal weak moments that the real one lacks, so this one's may not be real."]}, "run_times": {"this_property": ["r²SCAN single point with force-theorem magnetic anisotropy (8 atoms, 432 k-points, spin-polarised): 38 s on 4 vCPUs (AMD EPYC)."]}}